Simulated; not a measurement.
{"formula": "Sr6NiIn2", "space_group": "P2_1/c", "property": "magnetic ground state among collinear orders", "method": {"name": "r²SCAN", "program": "dft", "known_error": "On metals with no moment on V to Ni or in an f shell in our tests, it told rightly whether a magnet has a net moment or is an antiferromagnet in 4 of 7, gave moments to 7 of 18 that have no magnetic order, and made weak magnets' moments several times too large. Its competing phases and elements may have used any of our builds. Put on one zero, their energies agreed within 0.13 meV per atom in nine of ten, but about one magnetic run in fifty ended in another state."}, "notes": ["The moments are spins alone, and a site's is that within a sphere whose radius is about 0.4 of its atom's shortest bond.", "The polarisation is averaged over about 0.1 eV."], "caution": "Some of these results are doubtful; see the notes after them.", "structure": {"cell": {"a": 7.334, "b": 10.444, "c": 10.788, "beta": 121.72}, "sites": [["Sr", "4e", 0.1747, 0.0424, 0.3102], ["Sr", "4e", 0.2024, 0.7405, 0.0685], ["Sr", "4e", 0.3644, 0.1301, 0.036], ["Ni", "2a", 0, 0, 0], ["In", "4e", 0.2992, 0.0906, 0.6874]], "relaxed_in": "r²SCAN", "starting_structure": "a calculated one from the Alexandria database"}, "values": {"magnetic_order": "ferromagnetic", "kind_of_order_is_decided_in_this_method": false, "net_moment_μB_per_formula_unit": 0.26, "magnetisation_T": 0.009, "site_moments_μB": {"Ni": -0.06, "In": -0.09}, "spin_polarisation_at_fermi_level_percent": 21, "list_of_orders": [{"order": "parallel spins", "energy_meV_per_magnetic_atom": 0}, {"order": "no moments", "energy_meV_per_magnetic_atom": 17.3}]}, "ground_state": {"method": "r²SCAN", "program": "dft", "energy_above_hull_meV_per_atom": 115}, "notes_on_the_results": {"notes": ["By their coarse meshes of k-points, the list's energies can be several meV off.", "The magnetic order is undecided, since no order with opposed spins was tried. The values are for parallel spins. DFT often gives a metal weak moments that the real one lacks, so this one's may not be real.", "This is the lowest state found from two collinear starts. The list's distances and energies, per Ni, are from rougher runs with fewer k-points, on the structure relaxed from parallel spins. With the two compared states relaxed and with the full k-points, the best other state lies 13.1 meV per Ni higher. Most of the moment lies outside the spheres of the atoms that count as magnetic, so these energies aren't couplings between those atoms' spins."]}}